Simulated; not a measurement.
{"series": "Al(CH3CH(CH2)CH3)(CH3)* → Al(CH3CH(CH2)CH3)* + CH3* (CH3CH(CH2)CH3 is isobutyl, C4H9), on the clean faces of conductors", "what_changes": "the face", "about": "These values are gathered from the members' own records, and the series may have further members that aren't given here. A pair of members is compared in the methods that have both. The methods disagree on it if two put it in opposite orders, each by more than any stated margin, and it's otherwise too close to tell if one is within that margin. Signs are counted likewise. A percentage is null where the mean size is within the margin. Agreement between methods doesn't show that they're right.", "quantities": [{"quantity": "the reaction's energy, in eV", "methods_and_checks": ["Plane-wave PAW DFT. rev-vdW-DF2 made the structures and vibrations, from starts that learned potentials proposed, and r²SCAN+rVV10, optB88-vdW and RPBE are single points on those structures. optB88-vdW is close kin to rev-vdW-DF2, so their agreement shows little, and RPBE has no dispersion, so it binds large fragments too weakly. A star marks what is adsorbed. Each fragment is alone in its cell on a clean face, where a film that grows is crowded and rough. Energies are electronic, with no zero-point energy unless they say so. Against 9 binding energies of H, O and small molecules on Ru, Rh and Ir, derived from measurements, the mean absolute error was 0.33 eV (29% of the mean size) in rev-vdW-DF2, 0.49 (43%) in r²SCAN+rVV10, 0.33 (29%) in optB88-vdW and 0.29 (25%) in RPBE. In rev-vdW-DF2, all of them were too strong. RPBE's error is mostly that of NH₃ and two alkanes, which it binds too weakly or not at all. In rev-vdW-DF2, 7 differences between them of over 0.2 eV (0.61 on average) were 25% off, and 100% had the right sign. So rev-vdW-DF2 missed our pass mark (0.2 eV and 25%, with differences under 50% off and 85% right in sign). Trends between faces are barely tested. No measured case had a halogen, a precursor or a large ligand, or was on Mo or a compound. In all 26 whole reactions that were checked against tabulated enthalpies (of metal halides, carbonyls and RuO₄), all four methods put the way from the gaseous precursor to the film too far uphill, by a mean 1.6 to 1.9 eV a molecule (47% to 57% of the mean size). Their spread doesn't show this error, and how it's shared among the steps is unknown."], "members": [{"member": "Al₃Ta(110)", "rev-vdW-DF2": 0.24, "r²SCAN+rVV10": 0.38, "optB88-vdW": 0.21, "RPBE": 0.08}, {"member": "Al₃Ti(110)", "rev-vdW-DF2": 0.04, "r²SCAN+rVV10": 0.07, "optB88-vdW": 0.05, "RPBE": -0.04}, {"member": "D0₂₃-ZrAl₃(110)", "rev-vdW-DF2": -0.05, "r²SCAN+rVV10": 0.01, "optB88-vdW": -0.07, "RPBE": -0.22}, {"member": "γ-TiAl(110)", "rev-vdW-DF2": -0.04, "r²SCAN+rVV10": 0.02, "optB88-vdW": -0.07, "RPBE": -0.2}], "agreement": {"margin": 0.05, "all methods but RPBE": {"on_each_member's_sign": {"agree": 1, "disagree": 0, "too_close_to_tell": 3}, "on_each_pair's_order": {"agree": 4, "disagree": 0, "too_close_to_tell": 2}}, "all methods": {"on_each_member's_sign": {"agree": 1, "disagree": 0, "too_close_to_tell": 3}, "on_each_pair's_order": {"agree": 4, "disagree": 0, "too_close_to_tell": 2}}, "r²SCAN+rVV10 against rev-vdW-DF2": {"on_each_member's_sign": {"agree": 1, "disagree": 0, "too_close_to_tell": 3}, "on_each_pair's_order": {"agree": 4, "disagree": 0, "too_close_to_tell": 2}, "mean_difference": 0.0725, "mean_absolute_difference_as_percent_of_the_mean_size": 78.4, "mean_absolute_difference_in_changes_between_members_as_percent_of_their_mean_size": 34.7}, "optB88-vdW against rev-vdW-DF2": {"on_each_member's_sign": {"agree": 1, "disagree": 0, "too_close_to_tell": 3}, "on_each_pair's_order": {"agree": 5, "disagree": 0, "too_close_to_tell": 1}, "mean_difference": -0.0175, "mean_absolute_difference_as_percent_of_the_mean_size": 24.3, "mean_absolute_difference_in_changes_between_members_as_percent_of_their_mean_size": 13.7}, "RPBE against rev-vdW-DF2": {"on_each_member's_sign": {"agree": 1, "disagree": 0, "too_close_to_tell": 3}, "on_each_pair's_order": {"agree": 5, "disagree": 0, "too_close_to_tell": 1}, "mean_difference": -0.142, "mean_absolute_difference_as_percent_of_the_mean_size": 154.1, "mean_absolute_difference_in_changes_between_members_as_percent_of_their_mean_size": 28.4}}}, {"quantity": "the barrier, as the rise from the reactants to the highest of them, the top and the products, in eV", "methods_and_checks": ["Plane-wave PAW DFT. rev-vdW-DF2 made the structures and vibrations, from starts that learned potentials proposed, and r²SCAN+rVV10, optB88-vdW and RPBE are single points on those structures. optB88-vdW is close kin to rev-vdW-DF2, so their agreement shows little, and RPBE has no dispersion, so it binds large fragments too weakly. A star marks what is adsorbed. Each fragment is alone in its cell on a clean face, where a film that grows is crowded and rough. Energies are electronic, with no zero-point energy unless they say so. Against 15 barriers of small molecules on Ru, Rh, Ir and NiAl, derived from measurements (three are those of functionals that match molecular beams, one of them RPBE), the mean absolute error was 0.41 eV (46% of the mean size) in rev-vdW-DF2, 0.50 (55%) in r²SCAN+rVV10, 0.35 (39%) in optB88-vdW and 0.16 (18%) in RPBE. On average rev-vdW-DF2 put the 7 from the gas 0.56 eV (77%) too low, the 5 splittings on the surface 0.29 eV (31%) too low and the 3 recombinations 0.28 eV (22%) too high. In rev-vdW-DF2, 29 differences between them of over 0.2 eV (0.87 on average) were 58% off, and 86% had the right sign. So rev-vdW-DF2 missed our pass mark (0.2 eV and 25%, with differences under 50% off and 85% right in sign). RPBE met it. Trends between faces are barely tested. No measured case had a halogen, a precursor or a large ligand, or was on Mo or a silicide. In all 26 whole reactions that were checked against tabulated enthalpies (of metal halides, carbonyls and RuO₄), all four methods put the way from the gaseous precursor to the film too far uphill, by a mean 1.6 to 1.9 eV a molecule (47% to 57% of the mean size). Their spread doesn't show this error, and how it's shared among the steps is unknown."], "members": [{"member": "Al₃Ta(110)", "note": "On the lowest proposed path DFT found no saddle, and its start relaxed straight to the products.", "rev-vdW-DF2": 0.24, "r²SCAN+rVV10": 0.38, "optB88-vdW": 0.21, "RPBE": 0.15}, {"member": "Al₃Ti(110)", "note": "On the lowest proposed path DFT found no saddle, and its start relaxed straight to the products.", "rev-vdW-DF2": 0.05, "r²SCAN+rVV10": 0.07, "optB88-vdW": 0.07, "RPBE": 0.17}, {"member": "D0₂₃-ZrAl₃(110)", "note": "On the lowest proposed path DFT found no saddle, and its start relaxed straight to the products.", "rev-vdW-DF2": 0.0, "r²SCAN+rVV10": 0.01, "optB88-vdW": 0.0, "RPBE": 0.0}, {"member": "γ-TiAl(110)", "rev-vdW-DF2": 0.06, "r²SCAN+rVV10": 0.06, "optB88-vdW": 0.06, "RPBE": 0.0}], "agreement": {"margin": 0.05, "all methods but RPBE": {"on_each_member's_sign": {"agree": 2, "disagree": 0, "too_close_to_tell": 2}, "on_each_pair's_order": {"agree": 3, "disagree": 0, "too_close_to_tell": 3}}, "all methods": {"on_each_member's_sign": {"agree": 1, "disagree": 0, "too_close_to_tell": 3}, "on_each_pair's_order": {"agree": 2, "disagree": 0, "too_close_to_tell": 4}}, "r²SCAN+rVV10 against rev-vdW-DF2": {"on_each_member's_sign": {"agree": 2, "disagree": 0, "too_close_to_tell": 2}, "on_each_pair's_order": {"agree": 3, "disagree": 0, "too_close_to_tell": 3}, "mean_difference": 0.0425, "mean_absolute_difference_as_percent_of_the_mean_size": 48.6, "mean_absolute_difference_in_changes_between_members_as_percent_of_their_mean_size": 58.9}, "optB88-vdW against rev-vdW-DF2": {"on_each_member's_sign": {"agree": 2, "disagree": 0, "too_close_to_tell": 2}, "on_each_pair's_order": {"agree": 4, "disagree": 0, "too_close_to_tell": 2}, "mean_difference": -0.0025, "mean_absolute_difference_as_percent_of_the_mean_size": 14.3, "mean_absolute_difference_in_changes_between_members_as_percent_of_their_mean_size": 20.5}, "RPBE against rev-vdW-DF2": {"on_each_member's_sign": {"agree": 1, "disagree": 0, "too_close_to_tell": 3}, "on_each_pair's_order": {"agree": 2, "disagree": 0, "too_close_to_tell": 4}, "mean_difference": -0.0075, "mean_absolute_difference_as_percent_of_the_mean_size": 77.1, "mean_absolute_difference_in_changes_between_members_as_percent_of_their_mean_size": 94.5}}}]}